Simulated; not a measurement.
{"formula": "La3Co4Zn2", "space_group": "C2/m", "property": "relaxed structure and formation energy", "method": {"name": "r²SCAN", "program": "dft", "known_error": "On magnetic metals in our tests, it missed measured formation enthalpies by 0.08 eV per atom and volumes by 2% on average. Its competing phases and elements may have used any of our builds. Put on one zero, their energies agreed within 0.13 meV per atom in nine of ten, but about one magnetic run in fifty ended in another state."}, "notes": ["A learned potential took the relaxation's first steps, and DFT finished it. No distortion of lower symmetry was looked for, except any that an order of spins or orbitals brings, so the crystal may be unstable against one.", "The hull is built from a list of measured and predicted phases of these elements, in the same method. Most of those were relaxed by a learned potential and then loosely by DFT, which in a few left the potential's cell as it was.", "In our tests the cohesive energies of 22 transition metals missed by 0.4 eV per atom on average, and a compound carries its elements' errors in proportion.", "The states at the Fermi level are averaged over about 0.1 eV.", "A label such as La1 counts that element's sites, in the structure's order.", "The formation energy is relative to double hcp La, ferromagnetic fcc Co (lower in r²SCAN than its usual form) and hcp Zn.", "Our list of phases has no other structure of this formula, so none was compared.", "r²SCAN puts the magnetic metals Cr, Fe and Co too low in energy beside many of their compounds, so one that has been made can seem unstable, most of all where that element is among its competing phases. In our tests, the formation energies of CoSb, Co₂P, Zr₂Co, HfCo₂, FeGe, FeSi and Cr₃Si lay about 0.1 to 0.2 eV per atom above measured ones, but those of Pt's alloys with Cr or Fe (CrPt₃, FePt, FePt₃ and Fe₃Pt) lay about as far below.", "r²SCAN can give a metal moments that are too large, or that the real one lacks, and can choose the wrong order."], "structure": {"cell": {"a": 10.511, "b": 4.326, "c": 8.066, "beta": 102.53}, "sites": [["La", "2a", 0, 0, 0], ["La", "4i", 0.372, 0, 0.6185], ["Co", "4i", 0.0751, 0, 0.6335], ["Co", "4i", 0.234, 0, 0.9135], ["Zn", "4i", 0.3299, 0, 0.2193]], "relaxed_in": "r²SCAN", "before_relaxation": {"source": "a calculated one from the Alexandria database", "space_group": "C2/m", "cell": {"a": 10.205, "b": 4.239, "c": 8.105, "beta": 96.61}, "sites": [["La", "2a", 0, 0, 0], ["La", "4i", 0.3665, 0, 0.629], ["Co", "4i", 0.0738, 0, 0.6269], ["Co", "4i", 0.2398, 0, 0.9234], ["Zn", "4i", 0.333, 0, 0.2214]]}}, "values": {"formation_energy_eV_per_atom": -0.072, "energy_above_hull_meV_per_atom": 98, "cohesive_energy_eV_per_atom": 3.81, "band_gap_eV": 0.0, "states_at_fermi_level_per_eV_per_atom": 0.66, "unenhanced_sommerfeld_coefficient_mJ_per_K2_per_mol_of_atoms": 1.55, "density_g_per_cm3": 7.26, "volume_Å3_per_atom": 19.89, "magnetic_order": "antiferromagnetic", "kind_of_order_is_decided_in_this_method": true, "net_moment_μB_per_formula_unit": 0.0, "dimensions_of_bonding": 3, "is_polar": false, "nearest_neighbours_Å": {"Co–Co": 2.38, "Co–Zn": 2.44, "La–Co": 2.7}, "neighbours": {"La1": "8 Co (2 at 2.70, 2 at 3.22 and 4 at 3.48 Å, the nearest two 180° apart), 6 Zn (4 at 3.52 and 2 at 3.53 Å) and 4 La at 3.76 Å", "La2": "6 Co at 3.02 to 3.15 Å, 4 Zn (1 at 3.12, 1 at 3.15 and 2 at 3.48 Å) and 5 La (2 at 3.58, 1 at 3.62 and 2 at 3.76 Å)", "Co1": "2 Co at 2.38 and 2.50 Å, 2 Zn at 2.56 Å and 6 La at 3.02 to 3.22 Å", "Co2": "3 Zn (2 at 2.44 and 1 at 2.45 Å), 3 Co (1 at 2.50 and 2 at 2.56 Å) and 4 La (1 at 2.70, 1 at 3.04 and 2 at 3.48 Å)", "Zn": "5 Co (2 at 2.44, 1 at 2.45 and 2 at 2.56 Å) and 7 La at 3.12 to 3.53 Å [distorted icosahedron]"}, "lowest_mixture_of_other_formulas": [{"formula": "LaCo2Zn", "space_group": "Pmma", "share_of_atoms": 0.593, "formation_energy_eV_per_atom": -0.177, "structure_is_from": "Alexandria"}, {"formula": "LaCo", "space_group": "P6_3/mmc", "share_of_atoms": 0.296, "formation_energy_eV_per_atom": -0.07, "structure_is_from": "our own calculations"}, {"formula": "LaZn2", "space_group": "Imma", "share_of_atoms": 0.111, "formation_energy_eV_per_atom": -0.4, "structure_is_from": "the Materials Project"}], "energy_above_that_mixture_meV_per_atom": 98}, "run_times": {"relaxation_and_ground_state": ["The learned potential PET-OMat, first guess at the structure, which DFT may not use (9 atoms): 9 s on 4 vCPUs (AMD EPYC).", "r²SCAN single point, 2 runs (9 atoms): 25 s (60 k-points, spin-polarised) and 28 s (240 k-points, light settings) on 4 vCPUs (Intel Xeon).", "r²SCAN single point, 38 runs (spin-polarised): from 8 s (9 atoms, 240 k-points, light settings) to 46 s (18 atoms, 144 k-points, light settings) on 16 vCPUs (AMD EPYC), summing to 14 min.", "r²SCAN relaxation, 5 runs (spin-polarised): from 20 s (9 atoms, 240 k-points, 2 steps) to 2.2 min (18 atoms, 126 k-points, 10 steps) on 16 vCPUs (AMD EPYC), summing to 4.5 min.", "r²SCAN single point, 2 runs (9 atoms, 240 k-points, spin-polarised, light settings): 64 s to 4.6 min each on 16 vCPUs (AMD EPYC).", "r²SCAN single point with band energies (18 atoms, 288 k-points, bands at 225 k-points, spin-polarised): 87 s on 16 vCPUs (AMD EPYC).", "Together these used 7.0 vCPU-hours."]}}